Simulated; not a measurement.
{"formula": "NbO2", "space_group": "I4_1/a", "property": "a dopant's or impurity's charge states, levels and formation energy", "of": {"defect": "interstitial Ar"}, "series": ["Guests between the atoms in NbO2 (I4_1/a)", "Ar between the atoms in different crystals"], "results": {"r²SCAN": {"method": {"name": "r²SCAN supercell at one k-point, searched from several starting structures in PBEsol, corrected for its size, and set against HSE06's band edges", "program": "VASP 6.6.1 for the supercells and the alignment of the band edges, and our DFT code for the host's permittivities, gap in HSE06 and competing phases, with our own scripts for the search, the relaxations and the size correction", "known_error": "As it's run here, against 10 measured levels of interstitials (all in Si or Ge), this method was 0.08 eV off on average, or 7% of the gap (18% at worst), where guessing mid-gap is 27% off. Any that it didn't find in the gap (2) count as at its edge. That passed our mark. The tests of the method as it's run here weren't blind: the calculation, and our rules for which values count, were refined after results on those cases had been seen, though nothing was fitted to them. Formation energies were checked only for 8 interstitial 3d metals in Si, and were 0.43 eV (16%) from measured ones on average, and mostly too low.", "formation_energies": "They are VASP's, and aren't shifted to our DFT code's, since no repeat in that code gave one. Only one of the host's elements is set by our DFT code's formation energy of the host. VASP's PAW files here are lighter, and on 247 binary compounds such files' formation energies differed from our DFT code's by 2% on average, but by up to 0.6 eV an ion in oxides."}, "values": {"stable_charges": null, "transition_levels": null, "formation_energy_with_fermi_level_at_valence_band_top_eV": null, "formation_energy_with_fermi_level_in_mid_gap_eV": null}}, "HSE06": {"method": {"name": "HSE06 supercell at one k-point, with the atoms relaxed from where r²SCAN left them after a search in PBEsol, and also from where the other hybrid did, and corrected for its size", "program": "Our DFT code, after the semilocal runs in VASP 6.6.1, with our own scripts for the search, the relaxations and the size correction", "known_error": "As it's run here, against 9 measured levels of interstitials (all in Si or Ge), this method was 0.13 eV off on average, or 12% of the gap (28% at worst), where guessing mid-gap is 26% off. Any that it didn't find in the gap (2) count as at its edge. That missed our pass mark, since it lacked over a fifth of the levels. It gave no value for 1 more. The tests of the method as it's run here weren't blind: the calculation, and our rules for which values count, were refined after results on those cases had been seen, though nothing was fitted to them."}, "values": {"stable_charges": null, "transition_levels": null}}, "DD-RSH-CAM": {"method": {"name": "DD-RSH-CAM supercell at one k-point, with the atoms relaxed from where r²SCAN left them after a search in PBEsol, and also from where the other hybrid did, and corrected for its size", "program": "Our DFT code, after the semilocal runs in VASP 6.6.1, with our own scripts for the search, the relaxations and the size correction", "known_error": "As it's run here, against 9 measured levels of interstitials (all in Si or Ge), this method was 0.23 eV off on average, or 20% of the gap (54% at worst), and mostly too high, where guessing mid-gap is 26% off. Any that it didn't find in the gap (2) count as at its edge. That missed our pass mark, since it lacked over a fifth of the levels. It gave no value for 1 more. The tests of the method as it's run here weren't blind: the calculation, and our rules for which values count, were refined after results on those cases had been seen, though nothing was fitted to them."}, "values": {"stable_charges": null, "transition_levels": null}}}, "agreement": "No functional gave this defect settled charges or levels, so there are none to compare.", "explaining_quantities": {"about": "These are for the first supercell, and the charges that came out stable, except those whose energy is only an estimate. Each functional relaxes from the last one's structure, and stops once it's predicted to gain under 8 meV more (16 in r²SCAN, after its first step), so distances may be a few hundredths of an Å off its own minimum, or still the last one's. One k-point can split bonds that should be equal, by as much as 6% for a soft centre in a narrow gap, and so a splitting of that size doesn't show a real distortion. A guest's move off its site may be false too. Orbitals are Kohn–Sham ones at the supercell's one k-point, which misses the band edges, and count from that functional's own valence-band top with no correction for the cell's charge, so they aren't transition levels. The nearest atoms needn't all be bonded.", "host_band_edges_on_r²SCAN's_structure_with_the_mean_potentials_aligned": {"r²SCAN": {"valence_band_top_eV": 0.0, "conduction_band_bottom_eV": 0.7}, "HSE06": {"valence_band_top_eV": -0.5, "conduction_band_bottom_eV": 1.0}}, "r²SCAN": {"moments_and_shares": "within VASP's atomic spheres", "by_charge": {"+2": {"is_settled": false, "nearest_atoms_Å": {"O": [2.35, 2.48, 2.49, 2.52, 2.59, 2.61, 2.92], "Nb": [2.53, 2.59, 2.73]}, "largest_move_of_a_host_atom_Å": 1.15, "the_cell's_moment_μB": 0, "highest_filled_orbital": {"eV": 0.19, "percent_on_the_guest": 0}, "lowest_empty_orbital": {"eV": 0.76, "percent_on_the_guest": 0}}, "-2": {"is_settled": false, "nearest_atoms_Å": {"O": [2.39, 2.51, 2.52, 2.53, 2.54, 2.66, 2.91], "Nb": [2.48, 2.61, 2.85, 2.94]}, "largest_move_of_a_host_atom_Å": 1.15, "the_cell's_moment_μB": 0, "highest_filled_orbital": {"eV": 0.64, "percent_on_the_guest": 0}, "lowest_empty_orbital": {"eV": 0.78, "percent_on_the_guest": 0}}}}, "HSE06": {"moments_and_shares": "Hirshfeld's and Voronoi's, in our DFT code", "by_charge": {"+2": {"is_settled": false, "nearest_atoms_Å": {"O": [2.34, 2.5, 2.5, 2.51, 2.57, 2.62], "Nb": [2.52, 2.65, 2.69]}, "largest_move_of_a_host_atom_Å": 1.23, "the_cell's_moment_μB": 0, "highest_filled_orbital": {"eV": 0.26, "percent_on_the_guest": 0}, "lowest_empty_orbital": {"eV": 1.56, "percent_on_the_guest": 0}}, "-2": {"is_settled": false, "nearest_atoms_Å": {"O": [2.36, 2.5, 2.53, 2.54, 2.55, 2.65, 2.93], "Nb": [2.44, 2.65, 2.78]}, "largest_move_of_a_host_atom_Å": 1.23, "the_cell's_moment_μB": 0, "highest_filled_orbital": {"eV": 0.73, "percent_on_the_guest": 0}, "lowest_empty_orbital": {"eV": 1.55, "percent_on_the_guest": 0}}}}, "DD-RSH-CAM": {"moments_and_shares": "Hirshfeld's and Voronoi's, in our DFT code", "by_charge": {"+2": {"is_settled": false, "nearest_atoms_Å": {"O": [2.34, 2.5, 2.5, 2.5, 2.57, 2.63], "Nb": [2.52, 2.66, 2.68]}, "largest_move_of_a_host_atom_Å": 1.25, "the_cell's_moment_μB": 0, "highest_filled_orbital": {"eV": 0.23, "percent_on_the_guest": 0}, "lowest_empty_orbital": {"eV": 1.6, "percent_on_the_guest": 0}}, "-2": {"is_settled": false, "nearest_atoms_Å": {"O": [2.36, 2.49, 2.52, 2.54, 2.55, 2.65, 2.94], "Nb": [2.44, 2.66, 2.77]}, "largest_move_of_a_host_atom_Å": 1.24, "the_cell's_moment_μB": 0, "highest_filled_orbital": {"eV": 0.67, "percent_on_the_guest": 0}, "lowest_empty_orbital": {"eV": 1.56, "percent_on_the_guest": 0}}}}}, "structure": {"host": {"relaxed_in": "r²SCAN", "relaxed_by": "our DFT code", "origin_choice": 2, "cell": {"a": 13.726, "c": 5.99}, "sites": [["Nb", "16f", 0.114, 0.1244, 0.4736], ["Nb", "16f", 0.1251, 0.3845, 0.2206], ["O", "16f", 0.0127, 0.3742, 0.9898], ["O", "16f", 0.0259, 0.3757, 0.5032], ["O", "16f", 0.1251, 0.0129, 0.2573], ["O", "16f", 0.125, 0.0239, 0.7486]], "starting_structure": "a measured one from the Crystallography Open Database"}, "defect_in_r²SCAN": {"supercell_vectors_Å": [[-6.863, -6.863, -2.995], [-6.863, 6.863, -2.995], [0.0, 0.0, -11.981]], "the_16_nearest_atoms_from_the_guest_by_charge_Å": {"+2, not settled": [["O", -2.16, 0.93, 0.07], ["O", 2.46, -0.28, -0.07], ["O", 0.23, -1.99, 1.48], ["O", 0.42, -1.99, -1.48], ["Nb", -1.15, -2.25, -0.18], ["Nb", -1.09, 1.78, -1.54], ["O", 0.98, 1.89, -1.48], ["O", 0.93, 1.93, 1.5], ["Nb", -1.11, 1.97, 1.53], ["O", -1.1, 0.34, 2.68], ["Nb", 2.48, 1.71, -0.14], ["O", -0.98, 0.2, -2.86], ["Nb", 2.2, -1.77, 1.6], ["O", -2.45, -1.7, 1.35], ["O", -2.58, -1.73, -1.48], ["Nb", 2.47, -1.74, -1.67]], "-2, not settled": [["O", -2.18, 0.95, 0.24], ["Nb", -1.18, -2.19, 0.04], ["O", 2.49, -0.29, 0.15], ["O", 0.82, 2.03, -1.26], ["O", 0.19, -1.88, 1.68], ["O", 0.4, -2.06, -1.42], ["Nb", -1.17, 1.86, -1.42], ["O", 0.86, 1.9, 1.66], ["Nb", -1.12, 2.0, 1.69], ["O", -1.09, 0.23, -2.69], ["Nb", 2.39, 1.72, -0.01], ["O", -1.16, 0.36, 2.84], ["Nb", 2.42, -1.74, -1.42], ["Nb", 2.17, -1.69, 1.87], ["O", -2.67, -1.73, -1.21], ["O", -2.51, -1.73, 1.58]]}}}, "notes": {"on all the methods": ["Where this defect is positive or negative, the Ar atom itself probably stays neutral, and the carriers lie mostly on the host's atoms, so those levels aren't Ar's own. It wasn't tested whether the same distortion would hold them without the Ar, and no barrier to it was calculated.", "Charges from +2 to −2 were calculated, in a supercell of 96 atoms whose images lie 10.2 Å apart. There, at one mean-value k-point, away from Γ, VASP relaxed 62 defect structures with PBEsol, and then, with r²SCAN, the best at each charge that the defect held. A relaxation stops, often at its first step in the second functional, once it is predicted to gain under 4 meV more in the first or 8 meV in the second (16 after its first step), and that gain is counted. One that runs out of steps may have up to 50 meV left. The size correction (after Kumagai and Oba) uses a static permittivity of 22 to 36 by axis.", "Only its likeliest places were calculated, so a lower one may have been missed.", "A guest that takes a host atom's site, and leaves that atom between the others, can count as this defect too, but the search often misses such forms. The values aren't compared with those of the two as separate defects, which may cost less.", "Only the nearest neighbours are listed, so longer bonds may be left out.", "Every value leaves out spin–orbit coupling, which in r²SCAN hardly changes the host's gap.", "The host was relaxed with its symmetry kept. On a coarser k-mesh that both codes took, VASP's gap with the supercell's PAW files differs from our DFT code's in HSE06 by −0.031 eV (−2.1%).", "DD-RSH-CAM's share of exact exchange comes from the electronic permittivity in r²SCAN, and wasn't made self-consistent. Fitted to the screening in the random-phase approximation on r²SCAN's bands, its inverse range is 1.37 Å⁻¹.", "The search can miss a lower structure. In the quickest 59 settled defects of a random sample, twelve further random starting structures at each charge that they held lowered the least energy at some Fermi level by over 0.1 eV in 8, in r²SCAN's first supercell, and by up to 1.3 eV (26% of that gap). This record's search had no such random structures.", "These energies are the first supercell's alone, at one k-point. ", "To scale any error here, 0.1 eV is 6.7% of this crystal's gap in HSE06. The tests and other runs of ours that the methods' notes cite mostly used earlier builds of the programs."], "on r²SCAN": ["The band edges are HSE06's, by our DFT code, 1.5 eV apart, with the top placed by VASP. Aligned by the mean electrostatic potential, HSE06's valence-band top lies 0.50 eV below r²SCAN's, and its conduction-band bottom 0.31 eV above r²SCAN's, whose gap is 0.70 eV with the supercell's settings. Unless it is said below, a deep level stays put while those edges move, so its depth changes by that edge's shift.", "The defect's levels aren't settled, since the perfect crystal itself gains by the distortion that the defect sets off.", "What follows is what came out all the same, and none of it is settled. Started from the distortion around one of the defect's states, the perfect supercell falls by 0.23 eV in PBEsol, and each state's energy may hold a gain of that kind. As the Fermi level rises through the gap, the defect's charge goes from +2 to −2. (+2/−2) isn't settled: at a charge of +1, its electron might trap itself in so polar a crystal, and no distortion that would trap it was calculated. Whatever that state's energy, the charges +2 and 0 cross 1.24 eV above the valence-band top and 0.26 eV below the conduction-band bottom. The charge of +2 may not be stable at all, since the state at a charge of −1 may lie lower. The charge of −2 may not be stable at all, since the state at a charge of +1 may lie lower. At a charge of −2 the electron has a wide orbital made of the band's own states, so that electron's energy is counted from the conduction-band bottom, and moves with it from r²SCAN to HSE06.", "At a charge of +2, it has 6 O at 2.35 to 2.61 Å and 3 Nb at 2.53 to 2.73 Å, and one O atom has moved 1.2 Å away from it. At a charge of −2, it has 7 O at 2.39 to 2.91 Å and 3 Nb at 2.48 to 2.85 Å, and one O atom has moved 1.1 Å away from it.", "At a charge of 0 it can rearrange, but the best such structure that was found misses being stable by 0.03 eV where it comes nearest: it has 8 O at 2.34 to 2.80 Å and 3 Nb at 2.60 to 2.74 Å.", "Formation energy, not settled: 5.96 eV with the Fermi level in mid-gap (4.46 eV at the valence-band top and 6.37 eV at the conduction-band bottom), under the conditions of growth that favour the defect most, with a chemical potential, counted from the element at 0 K, of 0.00 eV for Ar, in equilibrium with elemental Ar.", "These further numbers aren't settled. A state at a charge of +1 isn't counted, since a carrier might trap itself more deeply. A state at a charge of −1 isn't counted, since some of the charge is in a band. If they are counted, then by r²SCAN's own states, at +2, +1, 0, −1 and −2, (+2/+1) lies 0.51 eV below the conduction-band bottom, (+1/−1) lies 0.34 eV below the conduction-band bottom and (−1/−2) lies 0.10 eV inside the conduction band. A carrier in a wide orbital is counted from its band edge there, and moves with it from r²SCAN to HSE06. The energy of so spread an electron depends on the cell. At its one k-point, the perfect crystal's lowest empty level lies 0.05 eV above the conduction-band bottom.", "The chemical potentials rest on energies at 0 K in r²SCAN, by our DFT code, of the elements, the host and any competing phases, each relaxed within its symmetry and searched for lower magnetic states in small cells. Those phases were picked from lists of known and predicted crystals by earlier calculations and learned potentials' estimates, so one may have been missed. Unmeasured cells that seem to be only the host with a little of the guest weren't counted."], "on HSE06": ["The defect's levels aren't settled, since the perfect crystal itself gains by the distortion that the defect sets off. What follows is what came out all the same, and none of it is settled. Started from the distortion around one of the defect's states, the perfect supercell falls by 0.23 eV in PBEsol, and each state's energy may hold a gain of that kind.", "Our DFT code then relaxed the perfect cell and five of the defect's structures in HSE06, on the same lattice. The perfect cell's atoms moved by up to 0.03 Å, which gained 0.30 eV, and the defect's structures were given the same moves beforehand. The valence-band top and the gap of 1.50 eV are HSE06's by our DFT code for the crystal's own cell, whose atoms were relaxed likewise, but on a k-mesh and with its symmetry kept. That hardly changed the gap.", "At each structure's end our DFT code searched for a lower electronic state, with the net spin free. The atoms were held in that search, so it can miss a state that is lower only once they have moved. For the states that count it found none more than 0.03 eV lower.", "At a charge of −2 the defect was also relaxed from the structure and spin that it has in DD-RSH-CAM, which gave the state that counts, whose gain on relaxing is from there.", "As the Fermi level rises through the gap, the defect's charge goes from +2 to −2. (+2/−2) isn't settled: at a charge of +1, its electron might trap itself in so polar a crystal, and no distortion that would trap it was calculated. Whatever that state's energy, the charges +2 and 0 cross 1.14 eV above the valence-band top and 0.36 eV below the conduction-band bottom. The charge of +2 may not be stable at all, since the state at a charge of −1 may lie lower. The charge of −2 may not be stable at all, since the state at a charge of +1 may lie lower.", "Counting from the valence-band top, the study from r²SCAN's energies, in the same gap, has (+2/−2) unsettled at 1.23 eV.", "At a charge of +2, it has 6 O at 2.34 to 2.62 Å and 3 Nb at 2.52 to 2.69 Å, and one O atom has moved 1.2 Å away from it. At a charge of −2, it has 6 O at 2.36 to 2.65 Å and 3 Nb at 2.44 to 2.78 Å, and one O atom has moved 1.2 Å away from it.", "At a charge of 0 it can rearrange, but the best such structure that was found misses being stable by 0.11 eV where it comes nearest: it has 6 O at 2.32 to 2.77 Å and 3 Nb at 2.63 to 2.78 Å.", "The defect's own relaxation in HSE06 gained 1.05 eV at +2, 0.62 eV at 0 and 0.03 eV at −2.", "These further numbers aren't settled. A state at a charge of +1 isn't counted, since a carrier is held only weakly or loosely, and a distortion that wasn't calculated might trap it. If it is counted, then by HSE06's own states, at +2, +1, 0 and −2, (+2/+1) lies 0.58 eV below the conduction-band bottom, and (+1/−2) lies 0.36 eV below the conduction-band bottom."], "on DD-RSH-CAM": ["The defect's levels aren't settled, since the perfect crystal itself gains by the distortion that the defect sets off. What follows is what came out all the same, and none of it is settled. Started from the distortion around one of the defect's states, the perfect supercell falls by 0.23 eV in PBEsol, and each state's energy may hold a gain of that kind.", "Our DFT code then relaxed the perfect cell and five of the defect's structures in DD-RSH-CAM, on the same lattice. The perfect cell's atoms moved by up to 0.04 Å, which gained 0.40 eV, and the defect's structures were given the same moves beforehand. The valence-band top and the gap of 1.53 eV are DD-RSH-CAM's by our DFT code for the crystal's own cell, whose atoms were relaxed likewise, but on a k-mesh and with its symmetry kept. That narrowed the gap by 0.02 eV. DD-RSH-CAM's share of exact exchange falls from 100% at short range to 10% at long range, which is the inverse of the crystal's electronic permittivity, and is half way between at 0.3 Å. Where a band edge is made of d levels whose shell isn't full, DD-RSH-CAM's gap can be far too wide: by 1 to 3 eV in the monoxides from MnO to NiO (Liu et al., 2020, J. Phys.: Condens. Matter 32, 015502). In our tests it is 0.7 eV too wide in TiO₂, whose shell is empty, and in LiCoO₂, whose cobalt has no moment, it is 6.5 eV where HSE06 gives 4.2.", "At each structure's end our DFT code searched for a lower electronic state, with the net spin free. The atoms were held in that search, so it can miss a state that is lower only once they have moved. At a charge of −2 the state that counts is that search's, with opposed moments and no net spin, and lies 0.30 eV below the state with no net spin from which the search began, which is part of its gain on relaxing.", "At a charge of −2 the defect was also relaxed from the structure and spin that it has in HSE06, which gave no clearly lower state that it holds tightly.", "As the Fermi level rises through the gap, the defect's charge goes from +2 to −2. (+2/−2) isn't settled: at a charge of +1, its electron might trap itself in so polar a crystal, and no distortion that would trap it was calculated. Whatever that state's energy, the charges +2 and 0 cross 1.16 eV above the valence-band top and 0.37 eV below the conduction-band bottom. The charge of +2 may not be stable at all, since the state at a charge of −1 may lie lower. The charge of −2 may not be stable at all, since the state at a charge of +1 may lie lower.", "Counting from the valence-band top, the study from r²SCAN's energies, in HSE06's gap of 1.5 eV, has (+2/−2) unsettled at 1.23 eV.", "At a charge of +2, it has 6 O at 2.34 to 2.63 Å and 3 Nb at 2.52 to 2.68 Å, and one O atom has moved 1.2 Å away from it. At a charge of −2, it has 6 O at 2.36 to 2.65 Å and 3 Nb at 2.44 to 2.77 Å, and one O atom has moved 1.2 Å away from it.", "At a charge of 0 it can rearrange, but the best such structure that was found misses being stable by 0.14 eV where it comes nearest: it has 6 O at 2.31 to 2.77 Å and 3 Nb at 2.65 to 2.79 Å, and 2 O atoms have moved 0.6 to 0.8 Å away from it.", "The defect's own relaxation in DD-RSH-CAM gained 1.24 eV at +2, 0.84 eV at 0 and 1.18 eV at −2.", "These further numbers aren't settled. A state at a charge of +1 isn't counted, since a carrier is held only weakly or loosely, and a distortion that wasn't calculated might trap it. If it is counted, then by DD-RSH-CAM's own states, at +2, +1, 0 and −2, (+2/+1) lies 0.63 eV below the conduction-band bottom, and (+1/−2) lies 0.38 eV below the conduction-band bottom."]}, "run_times": ["HSE06 single point, with a search for lower states, in our DFT code (96 atoms): 24 s on one H100.", "HSE06 relaxation, with a search for lower states, in our DFT code (96 atoms): 22 s on one H200.", "HSE06 band edges of the host in our DFT code (48 atoms): 78 s on 16 vCPUs (AMD EPYC).", "HSE06 relaxation of the host's own cell in our DFT code (48 atoms): 531 s on 8 vCPUs (AMD EPYC).", "HSE06 band edges of the host in our DFT code (48 atoms): 174 s on 8 vCPUs (AMD EPYC).", "HSE06 relaxation, with a search for lower states, in our DFT code, 6 runs (96 to 97 atoms): 1,864 to 6,247 s each on 8 vCPUs (AMD EPYC, Intel Xeon).", "DD-RSH-CAM single point, with a search for lower states, in our DFT code (96 atoms): 1,135 s on 8 vCPUs (AMD EPYC).", "DD-RSH-CAM relaxation, with a search for lower states, in our DFT code, 7 runs (96 to 97 atoms): 818 to 9,274 s each on 8 vCPUs (AMD EPYC, Intel Xeon).", "DD-RSH-CAM band edges of the host in our DFT code (48 atoms): 197 s on 16 vCPUs (AMD EPYC).", "DD-RSH-CAM relaxation of the host's own cell in our DFT code (48 atoms): 778 s on 8 vCPUs (AMD EPYC).", "DD-RSH-CAM band edges of the host in our DFT code (48 atoms): 281 s on 8 vCPUs (AMD EPYC)."]}